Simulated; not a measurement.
{"formula": "Na3ScF7", "space_group": "Cm", "property": "relaxed structure and formation energy", "method": {"name": "r²SCAN", "program": "dft", "known_error": "On oxides and halides in our tests, it missed measured formation enthalpies by 0.07 eV per atom and volumes by 1% on average. Its competing phases and elements may have used any of our builds. Put on one zero, their energies agreed within 0.13 meV per atom in nine of ten, but about one magnetic run in fifty ended in another state."}, "notes": ["A learned potential took the relaxation's first steps, and DFT finished it. No distortion of lower symmetry was looked for, except any that an order of spins or orbitals brings, so the crystal may be unstable against one.", "The hull is built from a list of measured and predicted phases of these elements, in the same method. Most of those were relaxed by a learned potential and then loosely by DFT, which in a few left the potential's cell as it was.", "In our tests the cohesive energies of 22 transition metals missed by 0.4 eV per atom on average, and a compound carries its elements' errors in proportion.", "A label such as Na1 counts that element's sites, in the structure's order.", "The formation energy is relative to bcc Na, hcp Sc (ferromagnetic in r²SCAN, unlike the real metal; the moments lower that metal by about 40 meV per Sc atom) and F₂ molecules.", "Our list of phases has no other structure of this formula, so none was compared.", "r²SCAN can give a metal moments that are too large, or that the real one lacks, and can choose the wrong order."], "caution": "Some of these results are doubtful; see the notes after them.", "values": {"formation_energy_eV_per_atom": -3.149, "energy_above_hull_meV_per_atom": 55, "cohesive_energy_eV_per_atom": 4.37, "band_gap_eV": 0.0, "states_at_fermi_level_per_eV_per_atom": 0.1, "unenhanced_sommerfeld_coefficient_mJ_per_K2_per_mol_of_atoms": 0.22, "density_g_per_cm3": 2.92, "volume_Å3_per_atom": 12.77, "magnetic_order": "ferromagnetic", "kind_of_order_is_decided_in_this_method": false, "net_moment_μB_per_formula_unit": 1.0, "dimensions_of_bonding": 3, "is_polar": true, "nearest_neighbours_Å": {"Sc–F": 2.01, "Na–F": 2.23}, "neighbours": {"Na1": "7 F at 2.23 to 2.61 Å", "Na2": "7 F at 2.29 to 2.38 Å", "Sc": "7 F at 2.01 to 2.12 Å", "F1, F2, F3 and F5": "1 Sc at 2.01 to 2.12 Å and 3 Na at 2.23 to 2.38 Å", "F4": "1 Sc at 2.11 Å and 3 Na (1 at 2.30, 1 at 2.36 and 1 at 2.61 Å)"}, "shortest_distances_of_other_pairs_Å": {"Na–Na": 3.34, "Na–Sc": 3.41}, "lowest_mixture_of_other_formulas": [{"formula": "Na3ScF6", "space_group": "P2_1/c", "share_of_atoms": 0.909, "formation_energy_eV_per_atom": -3.519, "structure_is_from": "the Materials Project"}, {"formula": "F2", "space_group": "C2/c", "share_of_atoms": 0.091, "formation_energy_eV_per_atom": -0.048, "structure_is_from": "the Materials Project"}], "energy_above_that_mixture_meV_per_atom": 55}, "structure": {"cell": {"a": 7.924, "b": 7.708, "c": 5.948, "beta": 129.32}, "sites": [["Na", "2a", 0, 0, 0], ["Na", "4b", 0.0002, 0.2752, 0.4348], ["Sc", "2a", 0.438, 0, 0.8709], ["F", "2a", 0.1279, 0, 0.4822], ["F", "2a", 0.3159, 0, 0.082], ["F", "2a", 0.629, 0, 0.758], ["F", "4b", 0.1459, 0.3131, 0.1941], ["F", "4b", 0.3866, 0.2588, 0.7196]], "relaxed_in": "r²SCAN", "before_relaxation": {"source": "a calculated one from the Alexandria database", "space_group": "Cm", "cell": {"a": 8.017, "b": 7.932, "c": 6.027, "beta": 128.88}, "sites": [["Na", "2a", 0, 0, 0], ["Na", "4b", 0.0049, 0.2743, 0.4433], ["Sc", "2a", 0.4436, 0, 0.8802], ["F", "2a", 0.1373, 0, 0.4894], ["F", "2a", 0.3171, 0, 0.0849], ["F", "2a", 0.6285, 0, 0.7581], ["F", "4b", 0.1548, 0.3212, 0.2051], ["F", "4b", 0.3923, 0.2552, 0.7378]]}}, "notes_on_the_results": {"notes": ["The states at the Fermi level are averaged over about 0.1 eV. Its bands overlap so little that this average may be what gives it most of them, so they and the Sommerfeld coefficient are only rough.", "Through its 7 F, Na1 shares edges with 6 Na and 2 Sc, and corners with 2 Na and 3 Sc. Through its 7 F, Na2 shares edges with 6 Na and 3 Sc, and corners with 2 Na and 1 Sc. Through its 7 F, Sc shares edges with 8 Na, and corners with 5 Na.", "The magnetic order is undecided, since the lowest states are too close to rank with confidence.", "Any gap is under 0.05 eV, as the valence and conduction bands touch or nearly do. They are at most 0.02 eV apart. The crystal's carriers and moments are those of holes in its anions' p bands. A functional without exact exchange spreads such holes too far, and so can a hybrid on the same symmetric structure. A real crystal would probably trap them, on single anions or in bonds between two, and not be a magnetic metal."]}, "run_times": {"relaxation_and_ground_state": ["The learned potential PET-MAD, first guess at the structure, which DFT may not use (11 atoms): 19 s on 4 vCPUs (AMD EPYC).", "r²SCAN single point, 5 runs (11 atoms): from 7 s (120 k-points, light settings) to 33 s (120 k-points, spin-polarised, light settings) on 4 vCPUs (Intel Xeon), summing to 1.8 min.", "r²SCAN single point, 19 runs (spin-polarised): from 10 s (11 atoms, 120 k-points, light settings) to 31 s (11 atoms, 648 k-points) on 16 vCPUs (Intel Xeon), summing to 5.8 min.", "r²SCAN relaxation (11 atoms, 294 k-points, spin-polarised, 6 steps): 31 s on 16 vCPUs (Intel Xeon).", "r²SCAN single point with band energies, 4 runs (11 atoms, 640 k-points, spin-polarised): from 22 s (bands at 37 k-points) to 41 s (bands at 431 k-points) on 16 vCPUs (Intel Xeon), summing to 2.0 min.", "Together these used 2.4 vCPU-hours."]}}